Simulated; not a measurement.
{"material": "Ni₄B₃ on 6H-SiC(000-1)", "family": "contacts to silicon carbide", "design": {"semiconductor": "6H-SiC", "face": "(000-1)", "contact": "Ni4B3"}, "name": "Ni₄B₃ on 6H-SiC(000-1)", "semiconductor": "6H-SiC", "semiconductor_face": "(000-1)", "contact": "Ni4B3", "contact_structure": "relaxed from COD 1510942", "contact_space_group": "C2/c", "spin": "none, so any magnetic order is left out", "terminating_element": null, "segregated_element": null, "method": "Periodic cells of alternating semiconductor and contact, each with two interfaces and its own orientation of the contact, which takes the strain. The learned potential PET-MAD chose each cell's endings and arrangement. Our DFT code then relaxed all but the semiconductor's middle in r²SCAN (PAW, 480 eV). A barrier joins r²SCAN's Fermi level to the bulk's HSE06 band edges through the electrostatic potential in that middle, with spin–orbit coupling in the valence edge. It is the named face's, and the interface energy is the mean of that face's and the opposite one's. The interface energy is against the bulk semiconductor and the strained contact, whose strain energy is the learned potential's, at the chemical potentials given, which are in the middle of any range that is left free, and against the pure element for any added atoms. That with no reservoir has each cell at the potentials that favour it least, of those that the two crystals allow. A relaxation has settled once its forces are under 0.12 eV/Å and the next step promises under 0.03 eV, or once they are under 0.35 eV/Å and two steps have gained under 0.03 eV.", "check_against_measurements": {"summary": "This method failed its comparison with measurements on such contacts. Against 8 published barriers of cleanly laid or reacted contacts on bare 6H-SiC, it was 0.39 eV off (root mean square), and 0.18 eV too high on average. Seven more, on oxygen-covered 3C-SiC, were 0.71 eV too low. Over all 15, the difference between two contacts was 0.51 eV off, which is worse than the 0.41 eV of predicting none, and had the right sign in only 12 of 23 pairs that differ by 0.2 eV or more. Most compounds, and interface energies, are unchecked. The calculated gaps are 0.11 to 0.14 eV under the measured ones in Hara's thesis (Kyoto University). So these values are this method's, and aren't known to be a real contact's.", "properties": {}}, "notes": ["on this polar face the barrier is rough, as the potential's slope in the semiconductor's middle is followed in a straight line to the face", "every interface is clean and at 0 K; the search lets the outer 3 to 4 Å of each crystal mix, which for a reactive metal can take up most or all of the contact, as that may be only 11 Å thick", "the search is short and can miss the lowest arrangement, and the barriers have no image lowering or band bending", "the k-mesh is shifted to leave out the zone's centre, so states at a band's very edge aren't sampled; a negative barrier means that the Fermi level lies in the band, and its size is rough", "VASP supplied the band edges' small steps from the k-mesh to the true extrema, and the spin–orbit shift", "the search could add or remove outer atoms, so the element that meets the contact needn't be the one that usually ends this face"], "electron_barrier_eV": 0.92, "hole_barrier_eV": 1.99, "hse06_band_gap_eV": 2.91, "interface_energy_J_per_m2": 1.8, "interface_energy_with_no_reservoir_J_per_m2": 2.37, "values_are": "means over the cells", "cells_without_a_result": 0, "barrier_standard_error_eV": 0.16, "barrier_standard_error_is": "from the 0.27 eV by which such a contact's cells usually scatter", "chemical_potentials_against_the_elements_eV": {"Si": -0.36, "C": -0.36, "Ni": -0.24, "B": -0.33}, "cells": [{"contact_face": "(110)", "contact_strains_percent": [4.9, 2.1], "area_angstrom2": 65.6, "formula": "C64B39Ni58Si72", "electron_barrier_eV": 0.92, "hole_barrier_eV": 1.99, "interface_energy_J_per_m2": 1.72, "rough_electron_barrier_at_the_opposite_face_eV": 1.41, "k_mesh": [4, 4, 1], "largest_force_eV_per_angstrom": 0.1, "relaxation_settled": true, "thickest_mixed_layer_angstrom": 0.0, "contact_atoms": 97, "contact_atoms_over_3.6_angstrom_from_the_semiconductors": 64, "structure_from_the_learned_potential": {"lattice_angstrom": [[6.153, 5.329, 0.0], [-6.153, 5.329, 0.0], [3.372, -1.731, 34.986]], "species": ["Ni", "Ni", "B", "Ni", "B", "Ni", "Ni", "Ni", "Ni", "Ni", "B", "B", "B", "B", "B", "B", "B", "Ni", "Ni", "B", "Ni", "Ni", "B", "Ni", "B", "Ni", "Ni", "Ni", "Ni", "Si", "Si", "Si", "Si", "Si", "Si", "Si", "Si", "C", "C", "C", "C", "C", "C", "C", "C", "Si", "Si", "Si", "Si", "Si", "Si", "Si", "Si", "C", "C", "C", "C", "C", "C", "C", "C", "Si", "Si", "Si", "Si", "Si", "Si", "Si", "Si", "C", "C", "C", "C", "C", "C", "C", "C", "Si", "Si", "Si", "Si", "Si", "Si", "Si", "Si", "C", "C", "C", "C", "C", "C", "C", "C", "Si", "Si", "Si", "Si", "Si", "Si", "Si", "Si", "C", "C", "C", "C", "C", "C", "C", "C", "Si", "Si", "Si", "Si", "Si", "Si", "Si", "Si", "C", "C", "C", "C", "C", "C", "C", "C", "Si", "Si", "Si", "Si", "Si", "Si", "Si", "Si", "C", "C", "C", "C", "C", "C", "C", "C", "Si", "Si", "Si", "Si", "Si", "Si", "Si", "Si", "C", "C", "C", "C", "C", "C", "C", "C", "Si", "Si", "Si", "Si", "Si", "Si", "Si", "Si", "Ni", "B", "Ni", "Ni", "Ni", "Ni", "Ni", "Ni", "Ni", "Ni", "B", "Ni", "B", "Ni", "Ni", "Ni", "B", "Ni", "Ni", "Ni", "Ni", "B", "B", "B", "B", "B", "B", "B", "B", "Ni", "Ni", "Ni", "Ni", "B", "Ni", "Ni", "B", "B", "Ni", "Ni", "Ni", "Ni", "B", "B", "Ni", "Ni", "Ni", "Ni", "Ni", "Ni", "B", "B", "B", "B", "B", "B", "B", "B", "Ni", "Ni", "Ni", "Ni", "Ni", "Ni", "B", "B", "Ni", "Ni"], "cartesian_positions_angstrom": [[0.662, 0.837, -14.959], [-2.467, 3.544, -14.914], [2.277, 7.26, -14.655], [-2.367, 6.535, -14.721], [5.316, 4.552, -14.587], [0.761, 3.96, -14.637], [3.337, 3.829, -14.573], [4.189, 6.356, -14.41], [1.014, 8.907, -14.214], [0.342, 6.5, -14.249], [1.976, 2.277, -14.237], [-1.094, 4.944, -14.183], [-1.126, 8.087, -13.906], [2.206, 5.542, -13.832], [-4.252, 6.055, -13.223], [-1.299, 3.288, -13.23], [-1.11, 6.552, -12.839], [6.11, 5.376, -12.825], [3.016, 7.888, -12.779], [1.879, 4.087, -12.744], [0.58, 2.359, -12.701], [-2.528, 5.037, -12.665], [-1.302, 1.598, -12.585], [-2.911, 7.586, -12.591], [-4.449, 4.379, -12.475], [3.79, 4.946, -12.496], [-0.178, 4.689, -12.402], [-0.378, 8.402, -12.09], [1.628, 6.108, -11.924], [-4.584, 4.44, -10.448], [3.122, 7.147, -10.442], [0.014, 1.761, -10.443], [4.578, 4.472, -10.418], [-1.559, 4.492, -10.416], [1.55, 4.402, -10.396], [-3.068, 7.111, -10.377], [-0.03, 7.043, -10.327], [-0.001, 8.877, -9.831], [-0.011, 3.55, -9.796], [-4.607, 6.206, -9.778], [1.559, 6.214, -9.775], [-3.065, 3.564, -9.751], [4.627, 6.242, -9.755], [3.07, 3.554, -9.726], [-1.553, 6.219, -9.693], [-0.006, 8.878, -7.898], [-4.614, 6.214, -7.884], [-3.072, 3.558, -7.872], [-0.004, 3.553, -7.88], [4.619, 6.228, -7.872], [1.55, 6.218, -7.875], [3.072, 3.555, -7.852], [-1.543, 6.216, -7.83], [1.534, 7.997, -7.266], [0.0, 10.652, -7.265], [1.531, 2.661, -7.248], [0.011, 5.329, -7.249], [-1.536, 2.671, -7.242], [3.081, 5.337, -7.245], [-1.536, 8.001, -7.242], [-3.083, 5.328, -7.235], [-3.08, 5.33, -5.346], [-1.536, 7.998, -5.348], [-1.537, 2.667, -5.349], [0.006, 5.327, -5.35], [1.537, 7.995, -5.358], [0.002, -0.003, -5.36], [1.538, 2.663, -5.352], [3.08, 5.333, -5.35], [-4.618, 6.217, -4.719], [3.076, 3.554, -4.72], [-3.079, 3.552, -4.72], [-1.536, 6.218, -4.721], [0.002, 8.882, -4.72], [4.62, 6.217, -4.721], [0.002, 3.552, -4.718], [1.54, 6.22, -4.72], [-4.615, 6.217, -2.831], [3.077, 3.553, -2.831], [-3.077, 3.553, -2.831], [-1.538, 6.217, -2.831], [0.0, 8.882, -2.831], [4.615, 6.217, -2.831], [0.0, 3.553, -2.831], [1.538, 6.217, -2.831], [0.0, 1.776, -2.204], [1.538, 4.441, -2.204], [-4.615, 4.441, -2.204], [-3.077, 7.105, -2.204], [4.615, 4.441, -2.204], [3.077, 7.105, -2.204], [-1.538, 4.441, -2.204], [0.0, 7.105, -2.204], [0.0, 1.776, -0.317], [1.538, 4.441, -0.317], [-4.615, 4.441, -0.317], [-3.077, 7.105, -0.317], [4.615, 4.441, -0.317], [3.077, 7.105, -0.317], [-1.538, 4.441, -0.317], [0.0, 7.105, -0.317], [-3.077, 5.329, 0.307], [-1.538, 7.993, 0.307], [-1.538, 2.664, 0.307], [0.0, 5.329, 0.307], [1.538, 7.993, 0.307], [0.0, 0.0, 0.307], [1.538, 2.664, 0.307], [3.077, 5.329, 0.307], [-3.077, 5.329, 2.2], [-1.538, 7.993, 2.2], [-1.538, 2.664, 2.2], [0.0, 5.329, 2.2], [1.538, 7.993, 2.2], [0.0, 0.0, 2.2], [1.538, 2.664, 2.2], [3.077, 5.329, 2.2], [0.0, 1.776, 2.831], [1.538, 4.441, 2.831], [-4.615, 4.441, 2.831], [-3.077, 7.105, 2.831], [4.615, 4.441, 2.831], [3.077, 7.105, 2.831], [-1.538, 4.441, 2.831], [0.0, 7.105, 2.831], [0.002, 1.783, 4.71], [1.538, 4.437, 4.717], [-4.614, 4.437, 4.724], [-3.07, 7.095, 4.712], [4.613, 4.439, 4.705], [3.073, 7.11, 4.705], [-1.536, 4.44, 4.732], [-0.011, 7.096, 4.709], [-4.613, 6.227, 5.342], [3.081, 3.538, 5.337], [-3.07, 3.545, 5.372], [-1.539, 6.213, 5.387], [-0.011, 8.865, 5.337], [4.612, 6.226, 5.319], [0.004, 3.552, 5.376], [1.533, 6.224, 5.331], [4.617, 6.222, 7.183], [1.53, 6.23, 7.201], [-0.024, 8.858, 7.208], [3.074, 3.53, 7.21], [-4.614, 6.234, 7.219], [-3.062, 3.544, 7.269], [0.014, 3.557, 7.275], [-1.543, 6.206, 7.298], [6.137, 5.314, 7.746], [3.083, 5.322, 7.746], [-3.099, 5.325, 7.874], [1.521, 8.0, 7.863], [0.023, 5.345, 7.894], [-1.508, 2.634, 7.92], [1.554, 2.679, 7.918], [-1.561, 7.985, 7.928], [2.93, 5.214, 9.569], [-6.057, 5.203, 9.574], [-3.534, 5.218, 9.715], [1.475, 8.359, 9.733], [0.458, 5.346, 9.75], [-1.323, 2.418, 9.834], [-1.697, 7.964, 9.856], [1.604, 2.96, 9.858], [4.511, 5.87, 10.948], [-1.665, 5.153, 10.944], [0.658, 1.356, 11.014], [-2.847, 3.515, 11.077], [2.118, 6.558, 11.105], [-0.321, 9.091, 11.155], [-2.981, 6.671, 11.244], [-0.192, 3.802, 11.203], [-0.398, 6.658, 11.314], [3.146, 3.888, 11.358], [1.356, 8.243, 11.798], [-4.476, 4.806, 12.624], [3.362, 5.841, 12.768], [-1.302, 2.174, 12.679], [1.589, 2.551, 12.9], [-1.662, 5.026, 12.911], [0.183, 8.521, 13.063], [-1.78, 7.873, 13.096], [1.24, 5.157, 13.005], [5.31, 5.096, 13.249], [2.358, 7.641, 13.326], [-3.214, 6.296, 13.343], [-0.11, 3.665, 13.354], [3.02, 4.037, 13.425], [-3.251, 4.603, 14.264], [-0.118, 1.983, 14.262], [-0.441, 7.648, 14.563], [-3.242, 7.796, 14.519], [-0.184, 5.213, 14.478], [0.867, 9.185, 14.838], [3.997, 6.574, 14.846], [-4.571, 6.246, 14.835], [-1.465, 3.609, 14.886], [2.544, 5.295, 14.562], [-1.884, 6.253, 15.05], [1.227, 3.655, 15.055], [5.819, 5.613, 15.165], [2.756, 8.292, 15.217], [4.286, 4.028, 15.226], [1.249, 6.672, 15.28], [-3.307, 4.641, 16.377], [-0.175, 1.969, 16.36], [1.469, 8.341, 16.644], [4.552, 5.7, 16.635], [-3.289, 7.733, 16.581], [-0.206, 5.072, 16.563], [-0.541, 7.699, 16.703], [2.56, 5.065, 16.739], [0.239, 10.131, 16.986], [3.385, 7.504, 17.012], [-1.976, 6.121, 17.097], [1.133, 3.475, 17.096], [4.283, 3.974, 17.37], [1.2, 6.664, 17.427], [-2.077, 4.452, 17.988], [1.04, 1.842, 18.006], [-1.956, 7.697, 18.266], [1.112, 5.02, 18.231], [2.022, 8.971, 18.488], [5.1, 6.366, 18.51], [-3.396, 6.123, 18.543], [-0.327, 3.456, 18.499], [-0.682, 6.066, 18.728], [2.445, 3.417, 18.775], [-5.342, 5.446, 18.828], [-2.262, 2.716, 18.92], [-0.657, 9.205, 19.046], [2.483, 6.451, 19.046]]}, "structure_relaxed_in_r2scan": {"lattice_angstrom": [[6.153, 5.329, 0.0], [-6.153, 5.329, 0.0], [3.352, -1.719, 34.987]], "species": ["Ni", "Ni", "B", "Ni", "B", "Ni", "Ni", "Ni", "Ni", "Ni", "B", "B", "B", "B", "B", "B", "B", "Ni", "Ni", "B", "Ni", "Ni", "B", "Ni", "B", "Ni", "Ni", "Ni", "Ni", "Si", "Si", "Si", "Si", "Si", "Si", "Si", "Si", "C", "C", "C", "C", "C", "C", "C", "C", "Si", "Si", "Si", "Si", "Si", "Si", "Si", "Si", "C", "C", "C", "C", "C", "C", "C", "C", "Si", "Si", "Si", "Si", "Si", "Si", "Si", "Si", "C", "C", "C", "C", "C", "C", "C", "C", "Si", "Si", "Si", "Si", "Si", "Si", "Si", "Si", "C", "C", "C", "C", "C", "C", "C", "C", "Si", "Si", "Si", "Si", "Si", "Si", "Si", "Si", "C", "C", "C", "C", "C", "C", "C", "C", "Si", "Si", "Si", "Si", "Si", "Si", "Si", "Si", "C", "C", "C", "C", "C", "C", "C", "C", "Si", "Si", "Si", "Si", "Si", "Si", "Si", "Si", "C", "C", "C", "C", "C", "C", "C", "C", "Si", "Si", "Si", "Si", "Si", "Si", "Si", "Si", "C", "C", "C", "C", "C", "C", "C", "C", "Si", "Si", "Si", "Si", "Si", "Si", "Si", "Si", "Ni", "B", "Ni", "Ni", "Ni", "Ni", "Ni", "Ni", "Ni", "Ni", "B", "Ni", "B", "Ni", "Ni", "Ni", "B", "Ni", "Ni", "Ni", "Ni", "B", "B", "B", "B", "B", "B", "B", "B", "Ni", "Ni", "Ni", "Ni", "B", "Ni", "Ni", "B", "B", "Ni", "Ni", "Ni", "Ni", "B", "B", "Ni", "Ni", "Ni", "Ni", "Ni", "Ni", "B", "B", "B", "B", "B", "B", "B", "B", "Ni", "Ni", "Ni", "Ni", "Ni", "Ni", "B", "B", "Ni", "Ni"], "cartesian_positions_angstrom": [[0.667, 0.825, -14.963], [-2.459, 3.517, -14.904], [2.281, 7.252, -14.67], [-2.323, 6.563, -14.71], [5.335, 4.559, -14.612], [0.76, 3.949, -14.645], [3.326, 3.806, -14.577], [4.183, 6.326, -14.41], [1.022, 8.882, -14.227], [0.331, 6.489, -14.26], [1.975, 2.256, -14.225], [-1.095, 4.925, -14.194], [-1.104, 8.096, -13.904], [2.225, 5.532, -13.825], [-4.257, 6.049, -13.219], [-1.326, 3.281, -13.185], [-1.111, 6.542, -12.809], [6.096, 5.369, -12.857], [2.981, 7.872, -12.796], [1.878, 4.035, -12.75], [0.542, 2.339, -12.711], [-2.535, 5.025, -12.675], [-1.34, 1.576, -12.567], [-2.912, 7.581, -12.589], [-4.47, 4.389, -12.47], [3.787, 4.919, -12.514], [-0.175, 4.683, -12.434], [-0.294, 8.359, -12.112], [1.593, 6.111, -11.911], [-4.577, 4.445, -10.44], [3.126, 7.153, -10.456], [0.02, 1.768, -10.438], [4.565, 4.479, -10.435], [-1.539, 4.497, -10.432], [1.543, 4.402, -10.399], [-3.059, 7.122, -10.395], [-0.037, 7.055, -10.316], [-0.006, 8.891, -9.823], [-0.011, 3.547, -9.772], [-4.601, 6.214, -9.777], [1.558, 6.221, -9.774], [-3.055, 3.57, -9.753], [4.629, 6.244, -9.75], [3.067, 3.559, -9.715], [-1.551, 6.217, -9.688], [-0.009, 8.882, -7.898], [-4.612, 6.218, -7.889], [-3.067, 3.561, -7.876], [-0.004, 3.554, -7.873], [4.619, 6.233, -7.876], [1.55, 6.222, -7.878], [3.07, 3.559, -7.852], [-1.542, 6.216, -7.835], [1.535, 8.0, -7.264], [0.001, 10.656, -7.259], [1.532, 2.663, -7.239], [0.011, 5.332, -7.242], [-1.537, 2.673, -7.232], [3.081, 5.34, -7.239], [-1.538, 8.001, -7.236], [-3.082, 5.33, -7.229], [-3.081, 5.33, -5.347], [-1.537, 7.999, -5.349], [-1.538, 2.669, -5.349], [0.006, 5.33, -5.351], [1.536, 7.997, -5.361], [0.001, -0.001, -5.36], [1.535, 2.664, -5.351], [3.077, 5.336, -5.351], [-4.618, 6.218, -4.714], [3.075, 3.556, -4.717], [-3.079, 3.553, -4.716], [-1.537, 6.219, -4.717], [0.002, 8.884, -4.717], [4.618, 6.219, -4.717], [0.0, 3.555, -4.712], [1.539, 6.222, -4.716], [-4.615, 6.217, -2.831], [3.077, 3.553, -2.831], [-3.077, 3.553, -2.831], [-1.538, 6.217, -2.831], [0.0, 8.882, -2.831], [4.615, 6.217, -2.831], [0.0, 3.553, -2.831], [1.538, 6.217, -2.831], [0.0, 1.776, -2.204], [1.538, 4.441, -2.204], [-4.615, 4.441, -2.204], [-3.077, 7.105, -2.204], [4.615, 4.441, -2.204], [3.077, 7.105, -2.204], [-1.538, 4.441, -2.204], [0.0, 7.105, -2.204], [0.0, 1.776, -0.317], [1.538, 4.441, -0.317], [-4.615, 4.441, -0.317], [-3.077, 7.105, -0.317], [4.615, 4.441, -0.317], [3.077, 7.105, -0.317], [-1.538, 4.441, -0.317], [0.0, 7.105, -0.317], [-3.077, 5.329, 0.307], [-1.538, 7.993, 0.307], [-1.538, 2.664, 0.307], [0.0, 5.329, 0.307], [1.538, 7.993, 0.307], [0.0, 0.0, 0.307], [1.538, 2.664, 0.307], [3.077, 5.329, 0.307], [-3.077, 5.329, 2.2], [-1.538, 7.993, 2.2], [-1.538, 2.664, 2.2], [0.0, 5.329, 2.2], [1.538, 7.993, 2.2], [0.0, 0.0, 2.2], [1.538, 2.664, 2.2], [3.077, 5.329, 2.2], [0.0, 1.776, 2.831], [1.538, 4.441, 2.831], [-4.615, 4.441, 2.831], [-3.077, 7.105, 2.831], [4.615, 4.441, 2.831], [3.077, 7.105, 2.831], [-1.538, 4.441, 2.831], [0.0, 7.105, 2.831], [0.0, 1.781, 4.715], [1.536, 4.436, 4.722], [-4.616, 4.435, 4.73], [-3.071, 7.095, 4.716], [4.612, 4.44, 4.712], [3.076, 7.107, 4.712], [-1.536, 4.438, 4.736], [-0.01, 7.094, 4.714], [-4.615, 6.225, 5.337], [3.079, 3.537, 5.333], [-3.073, 3.542, 5.37], [-1.539, 6.21, 5.381], [-0.013, 8.864, 5.335], [4.614, 6.224, 5.324], [0.002, 3.549, 5.373], [1.534, 6.223, 5.33], [4.618, 6.219, 7.201], [1.53, 6.224, 7.207], [-0.025, 8.857, 7.214], [3.069, 3.528, 7.211], [-4.619, 6.231, 7.219], [-3.069, 3.54, 7.273], [0.012, 3.551, 7.281], [-1.543, 6.204, 7.301], [6.137, 5.309, 7.755], [3.081, 5.315, 7.749], [-3.103, 5.322, 7.861], [1.514, 7.993, 7.869], [0.028, 5.339, 7.891], [-1.517, 2.636, 7.927], [1.552, 2.675, 7.914], [-1.566, 7.983, 7.927], [2.946, 5.217, 9.574], [-6.033, 5.205, 9.589], [-3.557, 5.217, 9.69], [1.456, 8.374, 9.732], [0.478, 5.329, 9.747], [-1.376, 2.413, 9.839], [-1.692, 7.928, 9.842], [1.606, 2.974, 9.852], [4.526, 5.866, 10.954], [-1.67, 5.149, 10.934], [0.636, 1.396, 11.014], [-2.868, 3.551, 11.066], [2.128, 6.573, 11.102], [-0.337, 9.064, 11.151], [-2.973, 6.642, 11.218], [-0.214, 3.797, 11.199], [-0.397, 6.637, 11.281], [3.186, 3.86, 11.329], [1.365, 8.266, 11.798], [-4.479, 4.822, 12.658], [3.379, 5.839, 12.778], [-1.32, 2.189, 12.686], [1.607, 2.564, 12.879], [-1.678, 5.026, 12.909], [0.206, 8.561, 13.064], [-1.745, 7.871, 13.084], [1.276, 5.139, 13.007], [5.333, 5.118, 13.25], [2.378, 7.675, 13.324], [-3.21, 6.33, 13.328], [-0.114, 3.673, 13.335], [3.041, 4.034, 13.401], [-3.266, 4.636, 14.28], [-0.157, 2.001, 14.272], [-0.417, 7.634, 14.543], [-3.23, 7.81, 14.5], [-0.175, 5.213, 14.452], [0.881, 9.185, 14.849], [4.002, 6.578, 14.849], [-4.579, 6.281, 14.835], [-1.471, 3.635, 14.901], [2.572, 5.269, 14.558], [-1.884, 6.265, 15.028], [1.213, 3.652, 15.041], [5.82, 5.614, 15.173], [2.76, 8.288, 15.22], [4.301, 4.03, 15.203], [1.286, 6.675, 15.264], [-3.313, 4.666, 16.372], [-0.181, 1.978, 16.364], [1.471, 8.36, 16.661], [4.553, 5.706, 16.643], [-3.252, 7.757, 16.569], [-0.163, 5.108, 16.548], [-0.524, 7.701, 16.689], [2.57, 5.051, 16.73], [0.23, 10.129, 16.99], [3.362, 7.491, 17.003], [-1.971, 6.133, 17.078], [1.128, 3.484, 17.081], [4.317, 3.958, 17.34], [1.221, 6.646, 17.395], [-2.096, 4.484, 18.006], [1.01, 1.865, 18.023], [-1.959, 7.707, 18.276], [1.107, 5.032, 18.247], [2.055, 8.992, 18.48], [5.118, 6.384, 18.51], [-3.412, 6.14, 18.534], [-0.33, 3.475, 18.501], [-0.721, 6.045, 18.726], [2.392, 3.398, 18.768], [-5.338, 5.437, 18.827], [-2.251, 2.715, 18.914], [-0.659, 9.21, 19.056], [2.47, 6.472, 19.043]]}}, {"contact_face": "(001)", "contact_strains_percent": [2.7, -6.1], "area_angstrom2": 73.8, "formula": "C72B59Ni90Si81", "electron_barrier_eV": 0.79, "hole_barrier_eV": 2.12, "interface_energy_J_per_m2": 1.76, "rough_electron_barrier_at_the_opposite_face_eV": 1.41, "k_mesh": [4, 4, 1], "largest_force_eV_per_angstrom": 0.069, "relaxation_settled": true, "thickest_mixed_layer_angstrom": 0.0, "contact_atoms": 149, "contact_atoms_over_3.6_angstrom_from_the_semiconductors": 113, "structure_from_the_learned_potential": {"lattice_angstrom": [[6.153, 5.329, 0.0], [-4.615, 7.993, 0.0], [-2.544, 2.393, 38.955]], "species": ["Ni", "Ni", "Ni", "Ni", "Ni", "B", "B", "B", "B", "B", "Ni", "Ni", "Ni", "Ni", "Ni", "B", "B", "Ni", "Ni", "B", "Ni", "B", "B", "Ni", "Ni", "Ni", "Ni", "Ni", "Ni", "Ni", "Si", "Si", "Si", "Si", "Si", "Si", "Si", "Si", "Si", "C", "C", "C", "C", "C", "C", "C", "C", "C", "Si", "Si", "Si", "Si", "Si", "Si", "Si", "Si", "Si", "C", "C", "C", "C", "C", "C", "C", "C", "C", "Si", "Si", "Si", "Si", "Si", "Si", "Si", "Si", "Si", "C", "C", "C", "C", "C", "C", "C", "C", "C", "Si", "Si", "Si", "Si", "Si", "Si", "Si", "Si", "Si", "C", "C", "C", "C", "C", "C", "C", "C", "C", "Si", "Si", "Si", "Si", "Si", "Si", "Si", "Si", "Si", "C", "C", "C", "C", "C", "C", "C", "C", "C", "Si", "Si", "Si", "Si", "Si", "Si", "Si", "Si", "Si", "C", "C", "C", "C", "C", "C", "C", "C", "C", "Si", "Si", "Si", "Si", "Si", "Si", "Si", "Si", "Si", "C", "C", "C", "C", "C", "C", "C", "C", "C", "Si", "Si", "Si", "Si", "Si", "Si", "Si", "Si", "Si", "C", "C", "C", "C", "C", "C", "C", "C", "C", "Si", "Si", "Si", "Si", "Si", "Si", "Si", "Si", "Si", "Ni", "Ni", "Ni", "Ni", "Ni", "Ni", "Ni", "Ni", "Ni", "B", "B", "B", "B", "Ni", "Ni", "Ni", "Ni", "Ni", "Ni", "B", "B", "B", "B", "B", "Ni", "Ni", "Ni", "Ni", "Ni", "B", "B", "B", "B", "B", "Ni", "Ni", "Ni", "Ni", "Ni", "Ni", "Ni", "Ni", "Ni", "Ni", "B", "B", "B", "B", "B", "Ni", "Ni", "Ni", "Ni", "Ni", "B", "B", "B", "B", "B", "Ni", "Ni", "Ni", "Ni", "Ni", "B", "B", "B", "B", "B", "Ni", "Ni", "Ni", "Ni", "Ni", "Ni", "Ni", "Ni", "Ni", "Ni", "B", "B", "B", "B", "B", "Ni", "Ni", "Ni", "Ni", "Ni", "B", "B", "B", "B", "B", "Ni", "Ni", "Ni", "Ni", "Ni", "B", "B", "B", "B", "B", "Ni", "Ni", "Ni", "Ni", "Ni", "Ni", "Ni", "Ni", "Ni", "Ni", "B", "B", "B", "B", "B"], "cartesian_positions_angstrom": [[2.202, 9.57, -14.545], [0.643, 5.846, -14.56], [-2.397, 8.058, -14.538], [3.709, 3.727, -14.491], [-0.902, 2.084, -14.491], [2.382, 11.562, -14.265], [0.862, 7.86, -14.238], [-0.692, 4.096, -14.246], [-2.174, 10.016, -14.136], [3.949, 5.714, -14.12], [-1.835, 5.663, -13.969], [1.212, 3.534, -13.92], [2.796, 7.276, -13.892], [5.828, 5.099, -13.862], [-0.27, 9.448, -13.848], [1.208, 6.721, -12.766], [2.773, 10.471, -12.743], [2.417, 5.206, -12.712], [0.902, 1.455, -12.69], [-0.308, 2.947, -12.699], [-0.592, 7.328, -12.687], [4.297, 4.558, -12.643], [-1.808, 8.885, -12.586], [4.041, 8.97, -12.617], [-3.026, 7.135, -12.487], [0.946, 11.066, -12.431], [1.615, 8.699, -12.356], [-0.013, 4.953, -12.339], [3.006, 2.88, -12.22], [4.55, 6.557, -12.122], [1.534, 4.5, -10.491], [4.619, 4.402, -10.474], [3.031, 7.172, -10.467], [0.078, 1.782, -10.439], [-0.012, 7.103, -10.442], [-1.498, 4.44, -10.432], [1.499, 9.784, -10.364], [-1.554, 9.696, -10.331], [-3.071, 7.084, -10.315], [4.623, 6.222, -9.893], [3.065, 3.549, -9.833], [0.038, 3.544, -9.778], [1.546, 6.252, -9.774], [3.081, 8.916, -9.766], [-1.528, 6.196, -9.73], [1.518, 11.552, -9.725], [-0.015, 8.863, -9.724], [-3.079, 8.86, -9.686], [4.614, 6.228, -7.93], [1.541, 6.229, -7.89], [3.072, 3.551, -7.899], [0.017, 3.555, -7.886], [3.079, 8.892, -7.871], [-1.532, 6.209, -7.856], [1.523, 11.547, -7.845], [-0.006, 8.87, -7.846], [-3.08, 8.879, -7.826], [3.085, 5.334, -7.288], [-1.531, 2.664, -7.275], [6.134, 5.337, -7.251], [0.012, 5.326, -7.248], [-0.015, 10.656, -7.248], [1.546, 2.671, -7.243], [1.544, 7.996, -7.242], [3.072, 10.662, -7.238], [-1.541, 7.983, -7.223], [3.077, 10.658, -5.346], [-1.537, 7.989, -5.339], [-0.005, 10.659, -5.351], [4.618, 7.991, -5.365], [0.006, 5.328, -5.354], [1.542, 7.993, -5.35], [-0.01, 0.005, -5.352], [1.542, 2.671, -5.349], [3.082, 5.332, -5.37], [1.536, 11.548, -4.721], [-3.08, 8.883, -4.721], [3.078, 3.559, -4.72], [3.081, 8.879, -4.721], [-1.535, 6.213, -4.715], [0.002, 8.882, -4.716], [4.61, 6.22, -4.722], [-0.001, 3.552, -4.722], [1.544, 6.215, -4.724], [1.538, 11.546, -2.831], [-3.077, 8.882, -2.831], [3.077, 3.553, -2.831], [3.077, 8.882, -2.831], [-1.538, 6.217, -2.831], [0.0, 8.882, -2.831], [4.615, 6.217, -2.831], [0.0, 3.553, -2.831], [1.538, 6.217, -2.831], [4.615, 4.441, -2.204], [0.0, 1.776, -2.204], [1.538, 4.441, -2.204], [1.538, 9.77, -2.204], [-3.077, 7.105, -2.204], [-1.538, 9.77, -2.204], [3.077, 7.105, -2.204], [-1.538, 4.441, -2.204], [0.0, 7.105, -2.204], [4.615, 4.441, -0.317], [0.0, 1.776, -0.317], [1.538, 4.441, -0.317], [1.538, 9.77, -0.317], [-3.077, 7.105, -0.317], [-1.538, 9.77, -0.317], [3.077, 7.105, -0.317], [-1.538, 4.441, -0.317], [0.0, 7.105, -0.317], [3.077, 10.658, 0.307], [-1.538, 7.993, 0.307], [0.0, 10.658, 0.307], [4.615, 7.993, 0.307], [0.0, 5.329, 0.307], [1.538, 7.993, 0.307], [0.0, 0.0, 0.307], [1.538, 2.664, 0.307], [3.077, 5.329, 0.307], [3.077, 10.658, 2.2], [-1.538, 7.993, 2.2], [0.0, 10.658, 2.2], [4.615, 7.993, 2.2], [0.0, 5.329, 2.2], [1.538, 7.993, 2.2], [0.0, 0.0, 2.2], [1.538, 2.664, 2.2], [3.077, 5.329, 2.2], [4.615, 4.441, 2.831], [0.0, 1.776, 2.831], [1.538, 4.441, 2.831], [1.538, 9.77, 2.831], [-3.077, 7.105, 2.831], [-1.538, 9.77, 2.831], [3.077, 7.105, 2.831], [-1.538, 4.441, 2.831], [0.0, 7.105, 2.831], [4.611, 4.45, 4.728], [-0.021, 1.78, 4.726], [1.536, 4.419, 4.732], [1.552, 9.773, 4.706], [-3.08, 7.113, 4.691], [-1.527, 9.77, 4.7], [3.08, 7.099, 4.733], [-1.541, 4.434, 4.719], [0.011, 7.095, 4.702], [1.542, 11.556, 5.328], [-3.08, 8.894, 5.297], [3.089, 3.537, 5.371], [3.078, 8.88, 5.375], [-1.544, 6.222, 5.308], [0.02, 8.877, 5.306], [4.605, 6.218, 5.421], [-0.02, 3.547, 5.394], [1.545, 6.194, 5.35], [-3.078, 8.915, 7.147], [0.049, 8.866, 7.164], [-1.55, 6.247, 7.167], [1.551, 11.564, 7.198], [1.538, 6.173, 7.231], [3.106, 3.508, 7.268], [3.066, 8.878, 7.275], [-0.049, 3.56, 7.313], [4.606, 6.212, 7.357], [-1.517, 8.039, 7.728], [-3.068, 5.368, 7.828], [-0.053, 5.358, 7.836], [1.54, 7.942, 7.843], [1.513, 2.682, 7.857], [-4.564, 8.002, 7.848], [0.075, 10.608, 7.854], [3.068, 5.257, 7.956], [4.563, 8.0, 8.019], [-1.594, 8.384, 9.55], [-0.173, 5.82, 9.659], [-4.111, 8.167, 9.681], [2.912, 10.824, 9.701], [1.299, 7.637, 9.721], [1.686, 2.395, 9.73], [0.483, 10.386, 9.73], [2.805, 4.945, 9.836], [4.262, 8.052, 9.969], [-1.551, 4.765, 11.048], [2.389, 9.013, 11.04], [3.574, 3.159, 11.068], [-2.335, 7.097, 11.14], [-0.652, 1.308, 11.189], [1.292, 12.086, 11.197], [-0.142, 8.719, 11.208], [0.968, 4.869, 11.217], [2.863, 6.605, 11.277], [4.186, 5.081, 11.575], [-0.376, 3.312, 11.6], [-1.986, 9.095, 11.812], [2.796, 10.799, 11.859], [1.404, 2.643, 11.919], [-0.444, 6.523, 12.7], [4.165, 8.17, 12.725], [1.079, 10.263, 12.784], [-3.577, 8.497, 12.859], [2.678, 4.544, 12.871], [-0.057, 11.845, 13.04], [1.399, 5.973, 13.055], [-0.113, 2.165, 13.178], [-1.56, 8.063, 13.209], [2.964, 9.65, 13.204], [1.681, 7.917, 13.325], [-1.338, 10.121, 13.407], [4.754, 5.834, 13.434], [0.133, 4.229, 13.431], [-2.885, 6.346, 13.501], [1.724, 4.761, 14.604], [3.258, 8.468, 14.543], [0.218, 10.66, 14.571], [-1.297, 6.874, 14.57], [0.198, 1.016, 14.619], [1.392, 2.739, 14.978], [2.916, 6.469, 14.981], [-0.137, 8.619, 14.934], [-1.695, 4.861, 15.021], [1.398, 12.344, 15.006], [3.587, 4.144, 15.138], [-1.037, 2.537, 15.094], [2.034, 9.998, 15.124], [0.514, 6.28, 15.078], [-2.549, 8.399, 15.151], [-1.388, 10.123, 15.503], [4.745, 5.856, 15.531], [1.674, 7.981, 15.473], [0.133, 4.253, 15.518], [-2.929, 6.379, 15.556], [1.697, 4.786, 16.683], [3.244, 8.497, 16.658], [0.174, 10.639, 16.674], [-1.339, 6.894, 16.681], [0.168, 1.049, 16.691], [0.397, 3.052, 16.901], [1.932, 6.789, 16.893], [-1.146, 8.908, 16.883], [-2.689, 5.174, 16.926], [4.999, 4.649, 16.912], [2.286, 2.45, 17.322], [3.816, 6.18, 17.337], [0.748, 8.315, 17.307], [-0.794, 4.568, 17.339], [-3.872, 6.714, 17.339], [2.172, 5.696, 18.443], [-2.447, 4.084, 18.434], [0.631, 11.555, 18.442], [-0.899, 7.831, 18.428], [0.638, 1.971, 18.44], [3.429, 4.215, 18.928], [-1.186, 2.612, 18.927], [1.888, 10.072, 18.919], [0.355, 6.349, 18.918], [-2.722, 8.479, 18.912], [0.978, 3.974, 18.942], [2.512, 7.701, 18.926], [-0.562, 9.832, 18.929], [-2.1, 6.099, 18.932], [5.59, 5.566, 18.945], [2.234, 2.491, 19.417], [3.769, 6.221, 19.426], [0.697, 8.353, 19.413], [-0.845, 4.621, 19.422], [-3.922, 6.743, 19.419], [2.121, 5.738, 20.538], [-2.5, 4.139, 20.524], [0.581, 11.59, 20.535], [-0.953, 7.864, 20.515], [0.582, 2.004, 20.526], [4.016, 5.136, 20.957], [-0.607, 3.534, 20.943], [2.469, 10.989, 20.963], [0.934, 7.26, 20.957], [-2.135, 9.4, 20.939], [2.684, 3.414, 21.188], [4.222, 7.146, 21.184], [1.153, 9.262, 21.188], [-0.373, 5.535, 21.183], [-3.459, 7.672, 21.161], [1.192, 6.058, 22.36], [2.719, 9.778, 22.353], [4.26, 3.925, 22.338], [-1.888, 8.194, 22.318], [-0.351, 2.34, 22.335], [0.82, 4.053, 22.769], [2.355, 7.773, 22.767], [-0.72, 9.908, 22.743], [-2.26, 6.172, 22.716], [5.429, 5.643, 22.706], [3.017, 5.442, 22.897], [-1.608, 3.847, 22.853], [1.483, 11.289, 22.884], [-0.066, 7.567, 22.855], [1.474, 1.71, 22.856], [2.655, 3.426, 23.292], [4.212, 7.168, 23.291], [1.118, 9.265, 23.293], [-0.415, 5.554, 23.282], [-3.487, 7.682, 23.236]]}, "structure_relaxed_in_r2scan": {"lattice_angstrom": [[6.153, 5.329, 0.0], [-4.615, 7.993, 0.0], [-2.463, 2.431, 38.982]], "species": ["Ni", "Ni", "Ni", "Ni", "Ni", "B", "B", "B", "B", "B", "Ni", "Ni", "Ni", "Ni", "Ni", "B", "B", "Ni", "Ni", "B", "Ni", "B", "B", "Ni", "Ni", "Ni", "Ni", "Ni", "Ni", "Ni", "Si", "Si", "Si", "Si", "Si", "Si", "Si", "Si", "Si", "C", "C", "C", "C", "C", "C", "C", "C", "C", "Si", "Si", "Si", "Si", "Si", "Si", "Si", "Si", "Si", "C", "C", "C", "C", "C", "C", "C", "C", "C", "Si", "Si", "Si", "Si", "Si", "Si", "Si", "Si", "Si", "C", "C", "C", "C", "C", "C", "C", "C", "C", "Si", "Si", "Si", "Si", "Si", "Si", "Si", "Si", "Si", "C", "C", "C", "C", "C", "C", "C", "C", "C", "Si", "Si", "Si", "Si", "Si", "Si", "Si", "Si", "Si", "C", "C", "C", "C", "C", "C", "C", "C", "C", "Si", "Si", "Si", "Si", "Si", "Si", "Si", "Si", "Si", "C", "C", "C", "C", "C", "C", "C", "C", "C", "Si", "Si", "Si", "Si", "Si", "Si", "Si", "Si", "Si", "C", "C", "C", "C", "C", "C", "C", "C", "C", "Si", "Si", "Si", "Si", "Si", "Si", "Si", "Si", "Si", "C", "C", "C", "C", "C", "C", "C", "C", "C", "Si", "Si", "Si", "Si", "Si", "Si", "Si", "Si", "Si", "Ni", "Ni", "Ni", "Ni", "Ni", "Ni", "Ni", "Ni", "Ni", "B", "B", "B", "B", "Ni", "Ni", "Ni", "Ni", "Ni", "Ni", "B", "B", "B", "B", "B", "Ni", "Ni", "Ni", "Ni", "Ni", "B", "B", "B", "B", "B", "Ni", "Ni", "Ni", "Ni", "Ni", "Ni", "Ni", "Ni", "Ni", "Ni", "B", "B", "B", "B", "B", "Ni", "Ni", "Ni", "Ni", "Ni", "B", "B", "B", "B", "B", "Ni", "Ni", "Ni", "Ni", "Ni", "B", "B", "B", "B", "B", "Ni", "Ni", "Ni", "Ni", "Ni", "Ni", "Ni", "Ni", "Ni", "Ni", "B", "B", "B", "B", "B", "Ni", "Ni", "Ni", "Ni", "Ni", "B", "B", "B", "B", "B", "Ni", "Ni", "Ni", "Ni", "Ni", "B", "B", "B", "B", "B", "Ni", "Ni", "Ni", "Ni", "Ni", "Ni", "Ni", "Ni", "Ni", "Ni", "B", "B", "B", "B", "B"], "cartesian_positions_angstrom": [[2.166, 9.563, -14.577], [0.631, 5.85, -14.591], [-2.427, 8.053, -14.563], [3.684, 3.746, -14.526], [-0.911, 2.08, -14.505], [2.37, 11.543, -14.238], [0.862, 7.847, -14.212], [-0.689, 4.093, -14.244], [-2.182, 10.004, -14.157], [3.959, 5.717, -14.095], [-1.852, 5.633, -13.969], [1.206, 3.515, -13.933], [2.791, 7.262, -13.871], [5.822, 5.09, -13.84], [-0.291, 9.434, -13.884], [1.198, 6.7, -12.764], [2.752, 10.439, -12.748], [2.422, 5.184, -12.712], [0.887, 1.472, -12.641], [-0.328, 2.951, -12.722], [-0.594, 7.331, -12.686], [4.279, 4.532, -12.627], [-1.829, 8.847, -12.588], [4.042, 8.968, -12.599], [-3.034, 7.134, -12.493], [0.941, 11.06, -12.463], [1.587, 8.711, -12.384], [0.002, 4.968, -12.36], [3.014, 2.841, -12.293], [4.569, 6.548, -12.115], [1.536, 4.501, -10.487], [4.616, 4.39, -10.473], [3.038, 7.189, -10.454], [0.087, 1.784, -10.415], [-0.019, 7.105, -10.453], [-1.5, 4.431, -10.432], [1.517, 9.78, -10.381], [-1.549, 9.71, -10.354], [-3.063, 7.095, -10.326], [4.63, 6.219, -9.886], [3.061, 3.555, -9.802], [0.037, 3.544, -9.764], [1.546, 6.257, -9.776], [3.089, 8.919, -9.737], [-1.526, 6.194, -9.735], [1.529, 11.555, -9.73], [-0.01, 8.871, -9.733], [-3.064, 8.863, -9.676], [4.618, 6.228, -7.924], [1.543, 6.233, -7.89], [3.07, 3.552, -7.889], [0.02, 3.554, -7.879], [3.081, 8.894, -7.86], [-1.53, 6.207, -7.86], [1.529, 11.55, -7.853], [-0.004, 8.876, -7.856], [-3.073, 8.881, -7.822], [3.086, 5.337, -7.279], [-1.529, 2.664, -7.265], [6.138, 5.338, -7.244], [0.015, 5.328, -7.244], [-0.01, 10.659, -7.242], [1.547, 2.67, -7.228], [1.543, 8.0, -7.238], [3.075, 10.665, -7.231], [-1.534, 7.983, -7.22], [3.077, 10.66, -5.346], [-1.536, 7.989, -5.34], [-0.004, 10.659, -5.35], [4.62, 7.991, -5.36], [0.006, 5.328, -5.354], [1.541, 7.995, -5.35], [-0.008, 0.005, -5.35], [1.542, 2.67, -5.344], [3.082, 5.333, -5.367], [1.536, 11.549, -4.717], [-3.078, 8.882, -4.716], [3.078, 3.56, -4.717], [3.081, 8.881, -4.718], [-1.534, 6.214, -4.712], [0.002, 8.883, -4.713], [4.612, 6.22, -4.718], [0.0, 3.553, -4.717], [1.543, 6.217, -4.72], [1.538, 11.546, -2.831], [-3.077, 8.882, -2.831], [3.077, 3.553, -2.831], [3.077, 8.882, -2.831], [-1.538, 6.217, -2.831], [0.0, 8.882, -2.831], [4.615, 6.217, -2.831], [0.0, 3.553, -2.831], [1.538, 6.217, -2.831], [4.615, 4.441, -2.204], [0.0, 1.776, -2.204], [1.538, 4.441, -2.204], [1.538, 9.77, -2.204], [-3.077, 7.105, -2.204], [-1.538, 9.77, -2.204], [3.077, 7.105, -2.204], [-1.538, 4.441, -2.204], [0.0, 7.105, -2.204], [4.615, 4.441, -0.317], [0.0, 1.776, -0.317], [1.538, 4.441, -0.317], [1.538, 9.77, -0.317], [-3.077, 7.105, -0.317], [-1.538, 9.77, -0.317], [3.077, 7.105, -0.317], [-1.538, 4.441, -0.317], [0.0, 7.105, -0.317], [3.077, 10.658, 0.307], [-1.538, 7.993, 0.307], [0.0, 10.658, 0.307], [4.615, 7.993, 0.307], [0.0, 5.329, 0.307], [1.538, 7.993, 0.307], [0.0, 0.0, 0.307], [1.538, 2.664, 0.307], [3.077, 5.329, 0.307], [3.077, 10.658, 2.2], [-1.538, 7.993, 2.2], [0.0, 10.658, 2.2], [4.615, 7.993, 2.2], [0.0, 5.329, 2.2], [1.538, 7.993, 2.2], [0.0, 0.0, 2.2], [1.538, 2.664, 2.2], [3.077, 5.329, 2.2], [4.615, 4.441, 2.831], [0.0, 1.776, 2.831], [1.538, 4.441, 2.831], [1.538, 9.77, 2.831], [-3.077, 7.105, 2.831], [-1.538, 9.77, 2.831], [3.077, 7.105, 2.831], [-1.538, 4.441, 2.831], [0.0, 7.105, 2.831], [4.608, 4.456, 4.73], [-0.026, 1.792, 4.728], [1.529, 4.428, 4.732], [1.546, 9.782, 4.707], [-3.084, 7.126, 4.696], [-1.532, 9.777, 4.701], [3.077, 7.108, 4.733], [-1.547, 4.45, 4.722], [0.005, 7.104, 4.703], [1.538, 11.566, 5.328], [-3.086, 8.91, 5.302], [3.082, 3.544, 5.366], [3.073, 8.892, 5.368], [-1.551, 6.242, 5.319], [0.013, 8.885, 5.303], [4.602, 6.226, 5.415], [-0.029, 3.561, 5.39], [1.541, 6.203, 5.342], [-3.092, 8.946, 7.155], [0.036, 8.886, 7.162], [-1.561, 6.28, 7.187], [1.548, 11.583, 7.202], [1.531, 6.192, 7.22], [3.096, 3.529, 7.264], [3.057, 8.893, 7.268], [-0.068, 3.592, 7.312], [4.6, 6.229, 7.356], [-1.535, 8.086, 7.755], [-3.078, 5.384, 7.829], [-0.065, 5.394, 7.838], [1.528, 7.96, 7.828], [1.495, 2.714, 7.859], [-4.565, 8.024, 7.858], [0.073, 10.626, 7.851], [3.062, 5.275, 7.941], [4.549, 8.016, 8.012], [-1.68, 8.473, 9.575], [-0.163, 5.831, 9.675], [-4.118, 8.18, 9.694], [2.914, 10.787, 9.697], [1.302, 7.652, 9.689], [1.63, 2.631, 9.762], [0.484, 10.369, 9.714], [2.803, 4.924, 9.81], [4.258, 8.045, 9.957], [-1.551, 4.754, 11.065], [2.41, 8.98, 11.013], [3.561, 3.087, 11.048], [-2.369, 7.076, 11.108], [-0.702, 1.269, 11.172], [1.285, 12.056, 11.178], [-0.159, 8.674, 11.159], [0.942, 4.745, 11.149], [2.827, 6.552, 11.266], [4.15, 5.039, 11.543], [-0.399, 3.245, 11.562], [-1.992, 9.026, 11.838], [2.78, 10.771, 11.846], [1.397, 2.553, 11.978], [-0.45, 6.483, 12.685], [4.135, 8.102, 12.712], [1.053, 10.212, 12.757], [-3.616, 8.413, 12.855], [2.652, 4.498, 12.838], [-0.084, 11.802, 13.003], [1.382, 5.926, 13.036], [-0.159, 2.097, 13.148], [-1.578, 8.018, 13.233], [2.922, 9.586, 13.168], [1.66, 7.866, 13.322], [-1.336, 10.084, 13.401], [4.738, 5.764, 13.424], [0.126, 4.175, 13.407], [-2.871, 6.276, 13.491], [1.729, 4.742, 14.581], [3.27, 8.449, 14.526], [0.241, 10.644, 14.557], [-1.279, 6.85, 14.558], [0.205, 0.992, 14.607], [1.41, 2.722, 15.002], [2.926, 6.452, 14.992], [-0.128, 8.604, 14.948], [-1.672, 4.848, 15.047], [1.414, 12.328, 15.033], [3.597, 4.114, 15.097], [-1.033, 2.506, 15.052], [2.043, 9.969, 15.079], [0.523, 6.251, 15.06], [-2.549, 8.363, 15.127], [-1.374, 10.102, 15.497], [4.756, 5.83, 15.519], [1.688, 7.964, 15.451], [0.148, 4.224, 15.502], [-2.913, 6.356, 15.552], [1.73, 4.779, 16.667], [3.274, 8.496, 16.652], [0.203, 10.635, 16.661], [-1.298, 6.875, 16.677], [0.19, 1.049, 16.68], [0.447, 3.055, 16.908], [1.964, 6.789, 16.894], [-1.113, 8.902, 16.874], [-2.647, 5.178, 16.932], [5.039, 4.652, 16.919], [2.314, 2.43, 17.327], [3.834, 6.161, 17.334], [0.771, 8.303, 17.304], [-0.771, 4.54, 17.344], [-3.85, 6.698, 17.343], [2.179, 5.678, 18.442], [-2.444, 4.068, 18.44], [0.635, 11.536, 18.445], [-0.898, 7.819, 18.423], [0.644, 1.957, 18.439], [3.44, 4.212, 18.955], [-1.178, 2.607, 18.95], [1.899, 10.073, 18.952], [0.366, 6.349, 18.932], [-2.714, 8.481, 18.942], [0.997, 3.959, 18.918], [2.53, 7.686, 18.91], [-0.541, 9.82, 18.906], [-2.082, 6.084, 18.91], [5.608, 5.548, 18.918], [2.259, 2.494, 19.419], [3.796, 6.224, 19.422], [0.721, 8.356, 19.408], [-0.821, 4.622, 19.42], [-3.896, 6.745, 19.424], [2.138, 5.732, 20.53], [-2.484, 4.141, 20.528], [0.594, 11.587, 20.54], [-0.942, 7.868, 20.503], [0.586, 2.003, 20.522], [4.019, 5.119, 20.958], [-0.609, 3.52, 20.946], [2.468, 10.972, 20.972], [0.934, 7.24, 20.936], [-2.144, 9.381, 20.934], [2.7, 3.397, 21.197], [4.227, 7.129, 21.199], [1.173, 9.236, 21.205], [-0.358, 5.522, 21.184], [-3.452, 7.657, 21.175], [1.232, 6.072, 22.365], [2.748, 9.783, 22.373], [4.296, 3.924, 22.352], [-1.855, 8.202, 22.324], [-0.325, 2.344, 22.349], [0.86, 4.064, 22.787], [2.405, 7.791, 22.834], [-0.672, 9.923, 22.801], [-2.218, 6.182, 22.75], [5.467, 5.656, 22.75], [3.046, 5.434, 22.86], [-1.573, 3.848, 22.829], [1.517, 11.294, 22.872], [-0.033, 7.566, 22.789], [1.5, 1.706, 22.807], [2.682, 3.418, 23.306], [4.251, 7.172, 23.323], [1.158, 9.269, 23.328], [-0.366, 5.569, 23.288], [-3.437, 7.692, 23.261]]}}, {"contact_face": "(11-1)", "contact_strains_percent": [6.6, -5.2], "area_angstrom2": 65.6, "formula": "C64B40Ni60Si72", "electron_barrier_eV": 1.05, "hole_barrier_eV": 1.86, "interface_energy_J_per_m2": 1.91, "rough_electron_barrier_at_the_opposite_face_eV": 1.16, "k_mesh": [4, 4, 1], "largest_force_eV_per_angstrom": 0.067, "relaxation_settled": true, "thickest_mixed_layer_angstrom": 0.0, "contact_atoms": 100, "contact_atoms_over_3.6_angstrom_from_the_semiconductors": 67, "structure_from_the_learned_potential": {"lattice_angstrom": [[6.153, 5.329, 0.0], [-6.153, 5.329, 0.0], [-4.19, -1.179, 35.126]], "species": ["Ni", "Ni", "Ni", "Ni", "Ni", "Ni", "B", "B", "B", "B", "B", "B", "Ni", "Ni", "Ni", "Ni", "B", "B", "B", "B", "B", "Ni", "Ni", "Ni", "Ni", "Ni", "Ni", "Ni", "Si", "Si", "Si", "Si", "Si", "Si", "Si", "Si", "C", "C", "C", "C", "C", "C", "C", "C", "Si", "Si", "Si", "Si", "Si", "Si", "Si", "Si", "C", "C", "C", "C", "C", "C", "C", "C", "Si", "Si", "Si", "Si", "Si", "Si", "Si", "Si", "C", "C", "C", "C", "C", "C", "C", "C", "Si", "Si", "Si", "Si", "Si", "Si", "Si", "Si", "C", "C", "C", "C", "C", "C", "C", "C", "Si", "Si", "Si", "Si", "Si", "Si", "Si", "Si", "C", "C", "C", "C", "C", "C", "C", "C", "Si", "Si", "Si", "Si", "Si", "Si", "Si", "Si", "C", "C", "C", "C", "C", "C", "C", "C", "Si", "Si", "Si", "Si", "Si", "Si", "Si", "Si", "C", "C", "C", "C", "C", "C", "C", "C", "Si", "Si", "Si", "Si", "Si", "Si", "Si", "Si", "C", "C", "C", "C", "C", "C", "C", "C", "Si", "Si", "Si", "Si", "Si", "Si", "Si", "Si", "B", "Ni", "Ni", "Ni", "Ni", "Ni", "Ni", "Ni", "B", "B", "Ni", "Ni", "Ni", "Ni", "B", "B", "Ni", "Ni", "Ni", "Ni", "Ni", "Ni", "B", "B", "B", "B", "B", "B", "Ni", "Ni", "Ni", "Ni", "B", "B", "B", "B", "B", "B", "Ni", "Ni", "Ni", "Ni", "Ni", "Ni", "Ni", "Ni", "Ni", "Ni", "Ni", "Ni", "B", "B", "B", "B", "B", "B", "Ni", "Ni", "Ni", "Ni", "B", "B", "B", "B", "B", "B", "Ni", "Ni", "Ni", "Ni", "Ni", "Ni"], "cartesian_positions_angstrom": [[0.927, 3.789, -14.571], [-2.123, 6.439, -14.531], [-4.095, 4.873, -14.582], [0.545, 6.173, -14.629], [-1.034, 2.186, -14.495], [3.598, 3.475, -14.498], [-2.871, 3.2, -14.17], [0.196, 0.591, -14.142], [-0.173, 9.457, -14.046], [2.897, 6.724, -14.018], [-0.716, 7.747, -13.864], [2.393, 5.01, -13.747], [1.68, 1.847, -13.385], [1.348, 8.125, -13.365], [-1.573, 4.464, -13.068], [4.488, 5.429, -13.18], [0.658, 4.897, -12.987], [-3.099, 5.806, -12.82], [-2.422, 7.407, -12.632], [-3.476, 4.115, -12.651], [-0.259, 1.516, -12.614], [-0.509, 6.403, -12.464], [-5.191, 5.072, -12.446], [-2.295, 2.318, -12.435], [2.806, 3.787, -12.133], [1.959, 6.115, -12.078], [-0.74, 8.715, -12.09], [0.172, 3.328, -11.946], [-1.553, 4.42, -10.506], [-3.045, 7.123, -10.446], [0.009, 1.686, -10.412], [-0.009, 7.108, -10.402], [4.546, 4.491, -10.378], [-4.617, 4.455, -10.375], [3.142, 7.151, -10.352], [1.535, 4.45, -10.328], [-1.543, 6.193, -9.796], [-0.024, 8.89, -9.788], [1.552, 6.245, -9.783], [-0.018, 3.538, -9.793], [-4.576, 6.235, -9.768], [3.061, 3.55, -9.734], [-3.077, 3.585, -9.747], [4.629, 6.214, -9.711], [-1.543, 6.207, -7.888], [-0.013, 8.882, -7.874], [-4.601, 6.225, -7.87], [-0.007, 3.546, -7.887], [1.546, 6.227, -7.868], [-3.074, 3.57, -7.861], [3.069, 3.547, -7.842], [4.625, 6.216, -7.839], [0.004, 5.328, -7.273], [-1.541, 7.985, -7.256], [1.535, 8.0, -7.263], [1.528, 2.668, -7.247], [-6.141, 5.326, -7.248], [3.076, 5.33, -7.246], [-1.539, 2.67, -7.247], [-3.073, 5.337, -7.238], [-3.074, 5.333, -5.345], [-1.536, 7.99, -5.352], [-1.537, 2.668, -5.348], [0.002, 5.329, -5.359], [1.538, 7.996, -5.354], [0.006, -0.001, -5.348], [1.534, 2.666, -5.348], [3.077, 5.33, -5.345], [-4.614, 6.219, -4.719], [3.077, 3.551, -4.724], [-3.078, 3.554, -4.723], [-1.534, 6.216, -4.723], [0.0, 8.881, -4.723], [4.618, 6.217, -4.724], [-0.0, 3.556, -4.722], [1.538, 6.218, -4.726], [-4.615, 6.217, -2.831], [3.077, 3.553, -2.831], [-3.077, 3.553, -2.831], [-1.538, 6.217, -2.831], [0.0, 8.882, -2.831], [4.615, 6.217, -2.831], [0.0, 3.553, -2.831], [1.538, 6.217, -2.831], [0.0, 1.776, -2.204], [1.538, 4.441, -2.204], [-4.615, 4.441, -2.204], [-3.077, 7.105, -2.204], [4.615, 4.441, -2.204], [3.077, 7.105, -2.204], [-1.538, 4.441, -2.204], [0.0, 7.105, -2.204], [0.0, 1.776, -0.317], [1.538, 4.441, -0.317], [-4.615, 4.441, -0.317], [-3.077, 7.105, -0.317], [4.615, 4.441, -0.317], [3.077, 7.105, -0.317], [-1.538, 4.441, -0.317], [0.0, 7.105, -0.317], [-3.077, 5.329, 0.307], [-1.538, 7.993, 0.307], [-1.538, 2.664, 0.307], [0.0, 5.329, 0.307], [1.538, 7.993, 0.307], [0.0, 0.0, 0.307], [1.538, 2.664, 0.307], [3.077, 5.329, 0.307], [-3.077, 5.329, 2.2], [-1.538, 7.993, 2.2], [-1.538, 2.664, 2.2], [0.0, 5.329, 2.2], [1.538, 7.993, 2.2], [0.0, 0.0, 2.2], [1.538, 2.664, 2.2], [3.077, 5.329, 2.2], [0.0, 1.776, 2.831], [1.538, 4.441, 2.831], [-4.615, 4.441, 2.831], [-3.077, 7.105, 2.831], [4.615, 4.441, 2.831], [3.077, 7.105, 2.831], [-1.538, 4.441, 2.831], [0.0, 7.105, 2.831], [-0.003, 1.776, 4.707], [1.547, 4.441, 4.708], [-4.616, 4.427, 4.72], [-3.076, 7.1, 4.715], [4.622, 4.435, 4.72], [3.076, 7.116, 4.712], [-1.543, 4.447, 4.723], [-0.01, 7.098, 4.723], [-4.616, 6.207, 5.323], [3.085, 3.546, 5.347], [-3.072, 3.558, 5.383], [-1.553, 6.218, 5.388], [0.003, 8.863, 5.372], [4.604, 6.221, 5.333], [0.003, 3.558, 5.323], [1.542, 6.221, 5.324], [0.011, 3.573, 7.192], [-4.636, 6.197, 7.19], [1.547, 6.221, 7.193], [4.593, 6.215, 7.211], [3.086, 3.542, 7.232], [0.016, 8.855, 7.276], [-3.063, 3.558, 7.292], [-1.559, 6.219, 7.303], [6.12, 5.312, 7.784], [1.535, 2.654, 7.784], [0.01, 5.345, 7.826], [3.058, 5.308, 7.842], [-1.499, 2.68, 7.864], [1.581, 7.971, 7.905], [-1.539, 8.002, 7.935], [-3.122, 5.334, 7.941], [1.332, 2.344, 9.604], [-0.101, 0.264, 9.631], [0.346, 5.44, 9.67], [-1.111, 2.464, 9.712], [2.76, 5.291, 9.731], [1.773, 7.748, 9.82], [-1.554, 8.112, 9.846], [-3.377, 5.482, 9.865], [0.044, 7.23, 10.735], [0.678, 9.418, 10.974], [0.283, 3.7, 11.047], [3.498, 6.949, 11.011], [4.401, 4.634, 11.056], [-1.373, 5.784, 11.078], [-3.282, 7.411, 11.138], [-3.132, 4.01, 11.621], [-1.36, 2.815, 11.89], [-4.457, 5.617, 11.905], [-0.238, 1.021, 12.134], [1.411, 7.401, 12.266], [2.211, 5.05, 12.265], [-1.054, 7.922, 12.321], [1.464, 1.945, 12.572], [-1.408, 4.45, 12.554], [-2.889, 5.946, 13.249], [0.068, 3.257, 13.404], [-2.142, 1.731, 13.434], [-5.086, 4.426, 13.447], [-0.218, 5.72, 13.484], [2.814, 3.021, 13.524], [5.358, 5.409, 13.821], [2.308, 8.088, 13.903], [1.98, 6.317, 13.881], [-1.113, 9.032, 14.004], [1.528, 4.582, 14.103], [-1.559, 7.284, 14.126], [-2.242, 3.98, 14.468], [0.853, 1.286, 14.514], [0.435, 7.73, 14.67], [3.526, 5.039, 14.652], [-0.151, 4.4, 15.083], [-3.212, 7.025, 15.047], [-3.776, 5.377, 15.261], [-0.767, 2.744, 15.35], [1.901, 9.024, 15.356], [4.984, 6.356, 15.346], [3.154, 7.326, 15.726], [0.033, 9.972, 15.722], [-1.4, 5.965, 15.749], [1.654, 3.303, 15.753], [1.242, 5.709, 15.791], [-1.87, 8.357, 15.836], [-3.067, 4.295, 16.931], [-0.013, 1.636, 16.96], [-0.461, 4.022, 17.06], [-3.552, 6.683, 17.016], [1.138, 8.103, 17.091], [4.205, 5.432, 17.084], [2.327, 6.387, 17.398], [-0.749, 9.044, 17.418], [1.898, 4.64, 17.491], [-1.167, 7.298, 17.499], [-1.681, 5.578, 17.722], [1.382, 2.927, 17.722], [-2.359, 2.301, 18.19], [-5.442, 4.963, 18.19], [0.362, 6.043, 18.163], [3.421, 3.372, 18.157], [-0.31, 2.719, 18.661], [-3.371, 5.391, 18.583], [-3.901, 3.679, 18.839], [-0.827, 1.022, 18.884], [1.799, 7.282, 18.957], [4.895, 4.629, 18.944], [2.974, 5.592, 19.268], [-0.048, 8.253, 19.323], [-1.499, 4.294, 19.376], [1.548, 1.643, 19.318], [1.077, 4.021, 19.399], [-1.976, 6.682, 19.366]]}, "structure_relaxed_in_r2scan": {"lattice_angstrom": [[6.153, 5.329, 0.0], [-6.153, 5.329, 0.0], [-4.123, -1.263, 35.182]], "species": ["Ni", "Ni", "Ni", "Ni", "Ni", "Ni", "B", "B", "B", "B", "B", "B", "Ni", "Ni", "Ni", "Ni", "B", "B", "B", "B", "B", "Ni", "Ni", "Ni", "Ni", "Ni", "Ni", "Ni", "Si", "Si", "Si", "Si", "Si", "Si", "Si", "Si", "C", "C", "C", "C", "C", "C", "C", "C", "Si", "Si", "Si", "Si", "Si", "Si", "Si", "Si", "C", "C", "C", "C", "C", "C", "C", "C", "Si", "Si", "Si", "Si", "Si", "Si", "Si", "Si", "C", "C", "C", "C", "C", "C", "C", "C", "Si", "Si", "Si", "Si", "Si", "Si", "Si", "Si", "C", "C", "C", "C", "C", "C", "C", "C", "Si", "Si", "Si", "Si", "Si", "Si", "Si", "Si", "C", "C", "C", "C", "C", "C", "C", "C", "Si", "Si", "Si", "Si", "Si", "Si", "Si", "Si", "C", "C", "C", "C", "C", "C", "C", "C", "Si", "Si", "Si", "Si", "Si", "Si", "Si", "Si", "C", "C", "C", "C", "C", "C", "C", "C", "Si", "Si", "Si", "Si", "Si", "Si", "Si", "Si", "C", "C", "C", "C", "C", "C", "C", "C", "Si", "Si", "Si", "Si", "Si", "Si", "Si", "Si", "B", "Ni", "Ni", "Ni", "Ni", "Ni", "Ni", "Ni", "B", "B", "Ni", "Ni", "Ni", "Ni", "B", "B", "Ni", "Ni", "Ni", "Ni", "Ni", "Ni", "B", "B", "B", "B", "B", "B", "Ni", "Ni", "Ni", "Ni", "B", "B", "B", "B", "B", "B", "Ni", "Ni", "Ni", "Ni", "Ni", "Ni", "Ni", "Ni", "Ni", "Ni", "Ni", "Ni", "B", "B", "B", "B", "B", "B", "Ni", "Ni", "Ni", "Ni", "B", "B", "B", "B", "B", "B", "Ni", "Ni", "Ni", "Ni", "Ni", "Ni"], "cartesian_positions_angstrom": [[0.883, 3.844, -14.626], [-2.194, 6.498, -14.562], [-4.221, 4.968, -14.568], [0.498, 6.236, -14.655], [-1.111, 2.32, -14.521], [3.537, 3.537, -14.62], [-2.984, 3.302, -14.197], [0.05, 0.654, -14.196], [-0.299, 9.527, -14.126], [2.737, 6.855, -14.043], [-0.704, 7.773, -14.016], [2.259, 5.13, -13.859], [1.507, 1.849, -13.437], [1.224, 8.201, -13.37], [-1.7, 4.54, -13.094], [4.272, 5.567, -13.351], [0.518, 4.938, -13.011], [-3.237, 5.832, -12.907], [-2.691, 7.43, -12.586], [-3.661, 4.192, -12.574], [-0.442, 1.554, -12.642], [-0.639, 6.532, -12.511], [-5.472, 5.087, -12.458], [-2.42, 2.391, -12.47], [2.416, 3.831, -12.401], [1.832, 6.19, -12.09], [-1.255, 8.835, -12.412], [0.022, 3.335, -11.929], [-1.524, 4.403, -10.469], [-3.006, 7.135, -10.451], [0.039, 1.651, -10.424], [0.027, 7.121, -10.429], [4.667, 4.402, -10.379], [-4.583, 4.429, -10.398], [3.185, 7.117, -10.374], [1.628, 4.4, -10.342], [-1.504, 6.184, -9.805], [0.065, 8.851, -9.716], [1.588, 6.21, -9.809], [0.04, 3.521, -9.793], [-4.533, 6.218, -9.783], [3.14, 3.526, -9.68], [-3.038, 3.556, -9.737], [4.666, 6.165, -9.724], [-1.51, 6.196, -7.894], [0.039, 8.86, -7.85], [-4.57, 6.214, -7.884], [0.027, 3.53, -7.892], [1.578, 6.207, -7.886], [-3.042, 3.551, -7.862], [3.11, 3.531, -7.826], [4.654, 6.191, -7.855], [0.034, 5.313, -7.274], [-1.502, 7.968, -7.233], [1.578, 7.973, -7.24], [1.558, 2.652, -7.236], [-6.109, 5.315, -7.24], [3.104, 5.317, -7.236], [-1.506, 2.65, -7.248], [-3.044, 5.323, -7.238], [-3.058, 5.325, -5.35], [-1.518, 7.979, -5.346], [-1.519, 2.658, -5.354], [0.018, 5.321, -5.362], [1.559, 7.982, -5.348], [0.023, -0.007, -5.35], [1.549, 2.656, -5.347], [3.092, 5.324, -5.346], [-4.598, 6.212, -4.713], [3.092, 3.545, -4.719], [-3.06, 3.547, -4.719], [-1.52, 6.207, -4.717], [0.017, 8.874, -4.718], [4.631, 6.211, -4.719], [0.013, 3.549, -4.719], [1.551, 6.209, -4.717], [-4.615, 6.217, -2.831], [3.077, 3.553, -2.831], [-3.077, 3.553, -2.831], [-1.538, 6.217, -2.831], [0.0, 8.882, -2.831], [4.615, 6.217, -2.831], [0.0, 3.553, -2.831], [1.538, 6.217, -2.831], [0.0, 1.776, -2.204], [1.538, 4.441, -2.204], [-4.615, 4.441, -2.204], [-3.077, 7.105, -2.204], [4.615, 4.441, -2.204], [3.077, 7.105, -2.204], [-1.538, 4.441, -2.204], [0.0, 7.105, -2.204], [0.0, 1.776, -0.317], [1.538, 4.441, -0.317], [-4.615, 4.441, -0.317], [-3.077, 7.105, -0.317], [4.615, 4.441, -0.317], [3.077, 7.105, -0.317], [-1.538, 4.441, -0.317], [0.0, 7.105, -0.317], [-3.077, 5.329, 0.307], [-1.538, 7.993, 0.307], [-1.538, 2.664, 0.307], [0.0, 5.329, 0.307], [1.538, 7.993, 0.307], [0.0, 0.0, 0.307], [1.538, 2.664, 0.307], [3.077, 5.329, 0.307], [-3.077, 5.329, 2.2], [-1.538, 7.993, 2.2], [-1.538, 2.664, 2.2], [0.0, 5.329, 2.2], [1.538, 7.993, 2.2], [0.0, 0.0, 2.2], [1.538, 2.664, 2.2], [3.077, 5.329, 2.2], [0.0, 1.776, 2.831], [1.538, 4.441, 2.831], [-4.615, 4.441, 2.831], [-3.077, 7.105, 2.831], [4.615, 4.441, 2.831], [3.077, 7.105, 2.831], [-1.538, 4.441, 2.831], [0.0, 7.105, 2.831], [-0.004, 1.779, 4.709], [1.549, 4.442, 4.712], [-4.612, 4.428, 4.723], [-3.073, 7.104, 4.716], [4.623, 4.436, 4.725], [3.077, 7.116, 4.714], [-1.542, 4.449, 4.727], [-0.008, 7.103, 4.724], [-4.616, 6.209, 5.31], [3.088, 3.548, 5.348], [-3.069, 3.557, 5.38], [-1.549, 6.222, 5.381], [0.008, 8.867, 5.372], [4.605, 6.223, 5.336], [0.004, 3.56, 5.321], [1.542, 6.224, 5.321], [0.016, 3.573, 7.192], [-4.631, 6.202, 7.173], [1.548, 6.222, 7.193], [4.595, 6.213, 7.22], [3.093, 3.544, 7.24], [0.019, 8.862, 7.283], [-3.058, 3.561, 7.295], [-1.552, 6.224, 7.299], [6.126, 5.323, 7.782], [1.54, 2.651, 7.774], [0.011, 5.344, 7.819], [3.054, 5.309, 7.844], [-1.488, 2.682, 7.867], [1.584, 7.974, 7.909], [-1.528, 8.002, 7.944], [-3.118, 5.342, 7.918], [1.346, 2.324, 9.586], [-0.03, 0.266, 9.632], [0.333, 5.448, 9.663], [-1.102, 2.493, 9.718], [2.732, 5.336, 9.733], [1.764, 7.716, 9.819], [-1.539, 8.107, 9.862], [-3.396, 5.516, 9.82], [0.056, 7.234, 10.794], [0.631, 9.366, 10.97], [0.344, 3.691, 11.026], [3.512, 6.977, 10.992], [4.394, 4.65, 11.029], [-1.38, 5.832, 11.053], [-3.289, 7.429, 11.134], [-3.134, 4.058, 11.547], [-1.344, 2.826, 11.866], [-4.449, 5.613, 11.933], [-0.215, 0.962, 12.151], [1.414, 7.399, 12.292], [2.299, 5.104, 12.314], [-1.055, 7.969, 12.374], [1.449, 1.965, 12.545], [-1.403, 4.455, 12.52], [-2.882, 5.95, 13.251], [0.074, 3.258, 13.389], [-2.166, 1.672, 13.39], [-5.065, 4.405, 13.458], [-0.246, 5.726, 13.487], [2.798, 3.02, 13.524], [5.358, 5.414, 13.847], [2.315, 8.1, 13.902], [1.96, 6.332, 13.928], [-1.094, 9.042, 14.078], [1.514, 4.596, 14.092], [-1.564, 7.3, 14.15], [-2.207, 3.958, 14.434], [0.861, 1.282, 14.506], [0.431, 7.718, 14.72], [3.519, 5.025, 14.704], [-0.171, 4.403, 15.074], [-3.238, 7.028, 15.046], [-3.71, 5.358, 15.218], [-0.708, 2.731, 15.324], [1.895, 9.03, 15.369], [4.962, 6.361, 15.364], [3.12, 7.309, 15.696], [0.008, 9.968, 15.73], [-1.43, 5.956, 15.74], [1.626, 3.296, 15.735], [1.214, 5.705, 15.816], [-1.898, 8.359, 15.874], [-3.045, 4.289, 16.913], [0.02, 1.629, 16.933], [-0.404, 4.039, 17.071], [-3.491, 6.7, 17.037], [1.154, 8.104, 17.116], [4.224, 5.445, 17.125], [2.321, 6.383, 17.406], [-0.757, 9.039, 17.437], [1.837, 4.653, 17.529], [-1.238, 7.308, 17.546], [-1.683, 5.576, 17.731], [1.396, 2.925, 17.711], [-2.366, 2.288, 18.175], [-5.451, 4.936, 18.183], [0.317, 6.069, 18.191], [3.389, 3.394, 18.192], [-0.339, 2.708, 18.619], [-3.389, 5.37, 18.576], [-3.866, 3.669, 18.822], [-0.798, 1.001, 18.835], [1.767, 7.295, 18.983], [4.856, 4.629, 18.988], [2.904, 5.587, 19.273], [-0.119, 8.249, 19.33], [-1.56, 4.282, 19.339], [1.482, 1.602, 19.251], [1.018, 4.015, 19.397], [-2.048, 6.69, 19.393]]}}], "notes_on_the_results": {"notes": ["the search could add or remove atoms at the chemical potentials given, as if from a reservoir, and the interface energy includes what that gained; had the two crystals been their only source, with pure elements left over, the same cells would give 2.37 J/m², or less if those elements reacted in turn"]}, "run_times": ["structure search with the learned potential PET-MAD, 3 runs (233 to 302 atoms): 1,535 to 2,052 s each on 16 vCPUs (AMD EPYC).", "r²SCAN relaxation in our DFT code, 3 runs (233 to 302 atoms): 213 to 561 s each on 16 vCPUs (Intel Xeon).", "r²SCAN single point in our DFT code (233 atoms): 4,565 s on 16 vCPUs (Intel Xeon).", "r²SCAN single point in our DFT code (302 atoms): 329 s on 60 vCPUs (Intel Xeon).", "r²SCAN single point in our DFT code (236 atoms): 295 s on 16 vCPUs (Intel Xeon)."]}